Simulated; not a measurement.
{"material": "amorphous B₄₁N₃₇H₂₂ at 2.014 g/cm³", "family": "covalent amorphous films", "design": {"base": "B", "second": "N", "second_percent": 37, "third": "H", "third_percent": 22, "fourth": null, "fourth_percent": 0, "packing": 66}, "nominal_atomic_percent": {"B": 41.0, "H": 22.0, "N": 37.0}, "method": "One cell of this glass, which learned potentials quenched from the melt and DFT then relaxed. One cell's values scatter about the glass's. Springs hindered gas molecules from forming while it was hot, and where there is Si they also hinder any O from bonding to C or H. The density is an input. So fast a quench leaves far more dangling bonds than a real film has, and the composition may really crystallise or unmix. VASP then calculated the cells in r²SCAN+rVV10 at one k-point, without spin. A cell counts as relaxed if no force is over 0.15 eV/Å. A learned potential proposes how the ions follow a strain or a field, and directions in which it slides are pinned. That can leave one cell's modulus a fifth too high. The moduli are Voigt's averages, an upper bound. Neighbours are counted within 0.4 Å of the sum of their covalent radii but not across four-membered rings, and their means are over the atoms other than hydrogen. The mean bond length averages each kind of bond's median, and leaves out bonds to hydrogen. The formation energy is from the elements' crystals and molecules, whose runs had their own cutoff and k-meshes, with no correction. The electrons' responses are plain r²SCAN's. The spectrum is of independent electrons on a finer mesh, with the empty bands raised by HSE06's shift. The index is at 633 nm, from ε∞ in a finite field, with that spectrum's dispersion. A defect's absorption can pull a cell's index below √ε∞.", "check_against_measurements": {"summary": "Against measurements on deposited films, at their measured densities, this method's mean error, and its root-mean-square error in a change, were: Young's modulus 15% high and 31% (9 cases, and 4 with no value); index 31% high and 76% (10 cases, and 7 with no value); dielectric constant κ 4% low and 23% (13 cases, and 1 with no value). Over amorphous materials of all sorts, they were 1% high and 2% for 50 bond lengths, and 1% high and 13% for 53 coordination numbers. The index did no better than predicting no change. No formation energy or thermal conductivity was compared.", "properties": {"Young's modulus": {"bar": "missed, with an error in a change of 31%, against a bar of 22% and 143% for predicting no change", "least_change_taken_as_resolved": "37%"}, "dielectric constant κ": {"bar": "missed, with an error in a change of 23%, against a bar of 15% and 40% for predicting no change", "least_change_taken_as_resolved": "27%"}, "mean bond length": {"bar": "missed, with an error in a change of 2.7% among films, against a bar of 2% and 22% for predicting no change", "least_change_taken_as_resolved": "4%"}, "mean coordination number": {"bar": "missed, with an error in a change of 13% (15% among films), against a bar of 10% and 69% for predicting no change", "least_change_taken_as_resolved": "17%"}}, "failed": {"refractive index": "an error in a change of 76%, against a bar of 3.5% and 18% for predicting no change"}}, "atoms_in_the_cell": {"B": 48, "H": 26, "N": 44}, "density_g_per_cm3": 2.014, "youngs_modulus_gpa": 157.955, "mean_coordination": 3.283, "mean_bond_length_angstrom": 1.478, "formation_energy_ev_per_atom": -0.727, "pressure_gpa": 3.173, "bulk_modulus_gpa": 111.621, "shear_modulus_gpa": 62.475, "failures": [], "structure_from_the_learned_potential": {"cubic_cell_side_angstrom": 9.857, "positions_angstrom": {"B": [[2.671, 3.522, 3.898], [6.513, 1.142, 5.317], [8.038, 0.392, 0.618], [4.545, 7.787, 3.139], [4.603, 0.073, 6.481], [4.87, 3.083, 2.524], [0.537, 3.814, 0.861], [2.49, 7.829, 0.506], [7.11, 3.647, 5.58], [9.728, 6.183, 7.002], [7.553, 2.357, 9.307], [1.857, 5.489, 5.528], [1.477, 3.168, 6.005], [8.993, 5.59, 2.044], [6.561, 4.325, 7.957], [5.424, 5.104, 0.123], [4.968, 5.437, 2.482], [2.612, 9.451, 2.583], [2.794, 2.933, 0.016], [9.246, 5.722, 9.419], [8.789, 8.012, 8.438], [2.937, 5.364, 0.916], [4.451, 3.662, 7.958], [1.55, 1.307, 4.315], [6.85, 9.116, 2.268], [5.751, 5.852, 5.672], [2.417, 0.434, 0.299], [6.751, 6.628, 2.825], [6.585, 4.448, 4.067], [2.656, 1.885, 2.232], [3.842, 1.349, 8.41], [3.006, 8.887, 8.097], [8.884, 3.823, 7.59], [3.99, 7.578, 6.211], [0.005, 2.579, 6.575], [6.293, 8.367, 5.69], [0.299, 9.059, 4.342], [9.69, 0.964, 6.129], [8.872, 8.486, 6.112], [6.97, 2.55, 1.083], [7.369, 0.679, 2.95], [9.399, 5.985, 4.553], [3.893, 4.301, 6.462], [3.619, 5.872, 4.517], [5.093, 2.504, 6.747], [7.923, 6.732, 4.758], [8.488, 9.781, 8.15], [8.132, 7.546, 0.901]], "H": [[7.59, 5.486, 6.639], [1.992, 4.55, 7.421], [3.076, 6.862, 8.599], [4.082, 9.642, 3.945], [1.196, 6.4, 1.191], [7.88, 2.164, 4.202], [1.777, 0.739, 8.137], [0.636, 3.321, 1.965], [8.868, 1.885, 1.899], [2.262, 7.541, 5.155], [9.29, 9.032, 3.505], [1.254, 8.411, 3.951], [2.006, 5.451, 3.338], [6.095, 5.886, 2.085], [9.728, 2.787, 7.849], [9.845, 8.292, 5.291], [5.005, 1.644, 1.017], [7.377, 3.572, 1.565], [0.22, 2.956, 0.071], [5.684, 7.721, 1.523], [9.155, 4.247, 5.519], [4.693, 0.843, 9.163], [6.505, 5.498, 0.431], [0.334, 4.451, 3.306], [1.797, 4.624, 9.319], [7.628, 8.698, 8.315]], "N": [[9.274, 7.508, 7.196], [9.511, 5.047, 0.808], [7.64, 7.969, 5.386], [6.24, 2.428, 5.924], [8.164, 0.958, 9.153], [0.451, 5.836, 5.666], [5.542, 4.199, 3.145], [8.015, 1.342, 1.774], [5.805, 9.744, 5.688], [1.924, 2.656, 4.759], [5.371, 7.272, 6.0], [5.347, 4.576, 8.684], [7.646, 3.46, 8.355], [3.408, 2.998, 2.794], [9.539, 5.175, 8.055], [8.014, 6.663, 2.029], [3.558, 2.792, 8.748], [5.921, 7.971, 2.5], [7.425, 1.256, 4.206], [4.487, 5.092, 5.49], [2.41, 4.98, 4.149], [5.549, 2.274, 1.588], [2.322, 4.349, 6.48], [8.659, 3.565, 6.071], [3.7, 8.839, 6.847], [6.711, 4.972, 6.562], [4.364, 5.287, 1.082], [8.777, 7.114, 9.56], [2.872, 6.816, 5.552], [2.83, 7.773, 8.962], [2.525, 1.751, 0.823], [4.264, 6.445, 3.34], [2.205, 6.557, 1.175], [7.633, 8.914, 1.062], [9.564, 5.241, 3.324], [0.603, 0.531, 4.989], [2.571, 0.353, 8.656], [6.757, 5.961, 4.23], [2.101, 0.868, 3.065], [2.386, 9.121, 1.145], [2.096, 4.219, 0.356], [4.31, 1.341, 6.995], [3.683, 8.906, 3.37], [8.841, 9.855, 6.753]]}}, "structure_relaxed_by_dft": {"cubic_cell_side_angstrom": 9.857, "positions_angstrom": {"B": [[2.659, 3.543, 3.921], [6.558, 1.123, 5.247], [8.116, 0.346, 0.634], [4.525, 7.796, 3.161], [4.698, 0.069, 6.528], [4.807, 3.124, 2.517], [0.567, 3.813, 0.842], [2.506, 7.841, 0.52], [7.126, 3.631, 5.531], [9.693, 6.156, 6.981], [7.486, 2.369, 9.296], [1.804, 5.484, 5.531], [1.456, 3.181, 6.023], [8.978, 5.58, 2.027], [6.405, 4.194, 7.886], [5.381, 5.234, 0.083], [4.932, 5.463, 2.481], [2.611, 9.463, 2.598], [2.817, 2.934, 9.852], [9.223, 5.662, 9.407], [8.682, 7.815, 8.403], [2.908, 5.379, 0.908], [4.491, 3.694, 7.915], [1.592, 1.309, 4.343], [6.868, 9.073, 2.231], [5.699, 5.805, 5.678], [2.438, 0.448, 0.306], [6.725, 6.618, 2.799], [6.582, 4.433, 4.042], [2.618, 1.912, 2.23], [4.003, 1.327, 8.554], [3.072, 8.898, 8.11], [8.846, 3.788, 7.585], [3.992, 7.589, 6.203], [9.84, 2.595, 6.56], [6.278, 8.349, 5.65], [0.304, 9.053, 4.385], [9.706, 0.99, 6.116], [8.833, 8.483, 6.097], [6.69, 2.696, 0.918], [7.604, 0.556, 2.938], [9.38, 5.994, 4.512], [3.811, 4.386, 6.543], [3.573, 5.886, 4.523], [5.352, 2.46, 6.921], [7.9, 6.728, 4.719], [8.382, 0.177, 8.041], [8.074, 7.526, 0.882]], "H": [[7.502, 5.452, 6.688], [1.896, 4.596, 7.442], [3.203, 6.877, 8.64], [4.068, 9.64, 3.999], [1.163, 6.447, 1.222], [8.023, 2.081, 4.191], [1.946, 0.839, 8.103], [0.697, 3.338, 1.96], [8.917, 1.943, 1.831], [2.232, 7.575, 5.177], [9.263, 9.031, 3.585], [1.225, 8.367, 3.98], [1.913, 5.45, 3.354], [6.086, 5.869, 2.044], [9.708, 2.755, 7.851], [0.036, 8.277, 5.364], [4.901, 1.644, 0.998], [7.308, 3.541, 1.512], [0.221, 2.928, 0.086], [5.621, 7.738, 1.503], [9.168, 4.283, 5.541], [4.731, 0.76, 9.392], [6.448, 5.697, 0.384], [0.307, 4.43, 3.276], [1.817, 4.618, 9.263], [7.882, 8.807, 8.485]], "N": [[9.222, 7.494, 7.182], [9.499, 5.014, 0.798], [7.638, 7.959, 5.351], [6.328, 2.385, 5.893], [8.175, 0.995, 9.164], [0.401, 5.851, 5.646], [5.514, 4.201, 3.136], [8.391, 1.078, 1.825], [5.82, 9.732, 5.624], [1.943, 2.664, 4.791], [5.369, 7.258, 5.988], [5.335, 4.718, 8.672], [7.608, 3.417, 8.337], [3.365, 3.033, 2.787], [9.493, 5.156, 8.032], [7.999, 6.656, 2.015], [3.661, 2.76, 8.796], [5.892, 7.97, 2.477], [7.518, 1.2, 4.172], [4.421, 5.077, 5.485], [2.356, 4.998, 4.154], [5.46, 2.305, 1.529], [2.255, 4.385, 6.512], [8.678, 3.564, 6.052], [3.737, 8.852, 6.847], [6.666, 4.891, 6.512], [4.333, 5.336, 1.085], [8.751, 7.055, 9.555], [2.84, 6.844, 5.569], [2.908, 7.786, 8.981], [2.512, 1.761, 0.827], [4.23, 6.46, 3.348], [2.174, 6.572, 1.167], [7.53, 8.876, 0.958], [9.547, 5.23, 3.304], [0.649, 0.508, 5.034], [2.645, 0.356, 8.675], [6.751, 5.95, 4.195], [2.108, 0.883, 3.08], [2.392, 9.133, 1.156], [2.091, 4.224, 0.313], [4.573, 1.286, 7.197], [3.671, 8.922, 3.399], [8.819, 0.016, 6.736]]}}, "run_times": ["melt and quenches on learned NEPs in LAMMPS, and an anneal on PET-MAD-S 1.6, 6 runs (118 atoms): 4,817 to 7,214 s each on 4 vCPUs (AMD EPYC).", "r²SCAN+rVV10 relaxation in VASP, 5 runs (118 atoms): 413 to 810 s each on 16 vCPUs (AMD EPYC, Intel Xeon).", "r²SCAN response to a field in VASP, with no result: 67 s on 16 vCPUs (AMD EPYC).", "r²SCAN+rVV10 elastic constants in VASP, 5 runs (118 atoms): 657 to 1,017 s each on 16 vCPUs (AMD EPYC, Intel Xeon).", "HSE06 levels in VASP, 3 runs (118 atoms): 47 to 237 s each on 16 vCPUs (AMD EPYC, Intel Xeon).", "r²SCAN optical spectrum in VASP, 3 runs (118 atoms): 279 to 314 s each on 16 vCPUs (AMD EPYC, Intel Xeon).", "r²SCAN response to a field in VASP, 2 runs (118 atoms): 796 to 971 s each on 16 vCPUs (AMD EPYC).", "r²SCAN+rVV10 force constants in VASP, 2 runs (118 atoms): 446 to 737 s each on 16 vCPUs (AMD EPYC, Intel Xeon).", "r²SCAN response to a field in VASP (again, by damped steps, as the Born charges had missed their sum rule) (118 atoms): 3,257 s on 16 vCPUs (AMD EPYC)."]}